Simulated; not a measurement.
{"formula": "NaBiCl4", "space_group": "C2/c", "property": "refractive index and optical absorption", "method": {"name": "r²SCAN with spin–orbit coupling, by independent particles, with the shift that would give HSE06's gap without the coupling, and without excitons, local fields or phonons", "program": "dft", "known_error": "In our tests it missed 15 measured gaps of compounds of Tl, Pb or Bi by 0.4 eV on average, mostly too low, and eight refractive indices were 4% too high."}, "notes": ["Each transition is smeared by 0.1 eV, which limits how well an onset is placed.", "The remaining notes are on the crystal's structure and ground state.", "Without spin–orbit coupling, the gap in r²SCAN+rVV10 of a compound of Pb, Bi or Po can be far wider than the real one, as it is in PbTe and Bi₂Te₃.", "With spin–orbit coupling a gap in r²SCAN+rVV10 is usually too narrow, so it needn't be nearer the real one than the gap without."], "caution": "The crystal's structure or ground state is in some doubt; see the notes after the results.", "structure": {"cell": {"a": 7.642, "b": 16.182, "c": 6.998, "beta": 124.63}, "sites": [["Na", "4e", 0, 0.0623, 0.25], ["Bi", "4e", 0, 0.8209, 0.25], ["Cl", "8f", 0.2337, 0.0666, 0.7352], ["Cl", "8f", 0.2361, 0.187, 0.2228]], "relaxed_in": "r²SCAN+rVV10", "starting_structure": "a calculated one from the Alexandria database"}, "values": {"refractive_index_at_long_wavelengths": 1.92, "electronic_permittivity": 3.67, "refractive_index_at_589_nm": 2.0, "refractive_index_at_589_nm_by_polarisation": {"along a": 1.98, "along b": 2.0, "perpendicular to the ab plane": 2.02}, "birefringence_at_long_wavelengths": 0.035, "birefringence_at_589_nm": 0.042, "abbe_number": 14, "onset_of_direct_absorption_at_1_per_μm_eV": 3.74, "onset_above_band_gap_eV": 0.02, "onset_of_direct_absorption_at_10_per_μm_eV": 3.79, "direct_absorption_at_589_nm_per_μm": 0, "efficiency_of_an_ideal_solar_cell_0.5_μm_thick_by_direct_absorption_percent": 0.4}, "ground_state": {"method": "r²SCAN+rVV10", "program": "dft", "energy_above_hull_meV_per_atom": 24, "magnetic_order": "none"}, "notes_on_the_results": {"notes": ["Every transition is moved up by 0.53 eV, which without the coupling would make the least direct gap 4.83 eV, as in HSE06. The coupling narrows r²SCAN's least direct gap by 1.09 eV, to 3.21 eV, which the shift makes 3.74 eV. It narrows r²SCAN's band gap by 1.10 eV, and the same change turns the 4.82 eV in HSE06 into 3.73 eV.", "All polarisations reach 1 per μm together, at 3.74 eV.", "Up to 11 eV, the mean ε₂, smoothed by 0.1 eV, has peaks of 3.1 at 4.1 eV, 4.7 at 5.8 eV, 4.0 at 6.6 eV and 4.5 at 7.2 eV.", "Without the coupling, by the same functional and shift, absorption would reach 1 per μm at 4.83 eV, which is 0.01 eV above its band gap of 4.82 eV; the spread between polarisations would be 0.11 eV; the index at 589 nm would be 1.93; the Abbe number would be 21.0; a film's efficiency would be 0.0%.", "The remaining notes are on the crystal's structure and ground state.", "The crystal lies 24 meV per atom above another structure of this formula, one from our own calculations in space group P-1."]}, "run_times": {"this_property": ["r²SCAN single point, 2 runs (12 atoms): 10 s (36 k-points) and 24 s (120 k-points) on 4 vCPUs (Intel Xeon).", "r²SCAN single point with band energies (12 atoms, 36 k-points, bands at 73 k-points): 10 s on 16 vCPUs (Intel Xeon).", "r²SCAN single point with band energies, 3 runs (12 atoms, 36 k-points): from 13 s to 25 s (both of those: bands at 15 k-points) on 4 vCPUs (Intel Xeon), summing to 58 s.", "HSE06 single point with band energies (12 atoms, 20 k-points, bands at 6 k-points): 17 s on 16 vCPUs (Intel Xeon).", "r²SCAN+SOC single point with band energies (12 atoms, 36 k-points, with a search for the band edges over many further k-points): 12 s on 16 vCPUs (Intel Xeon).", "r²SCAN+SOC single point with independent-particle optics (12 atoms, 40 k-points, 1,080-point k-mesh for the optics, 230 bands): 8.9 min on 16 vCPUs (Intel Xeon).", "r²SCAN single point with independent-particle optics (12 atoms, 40 k-points, 1,080-point k-mesh for the optics, 115 bands): 1.8 min on 16 vCPUs (Intel Xeon).", "r²SCAN single point with independent-particle optics (12 atoms, 48 k-points, 24-point k-mesh for the optics, 115 bands, k·p interpolation between the k-points): 62 s on 4 vCPUs (Intel Xeon).", "Together these used 3.2 vCPU-hours."]}}